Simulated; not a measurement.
{"formula": "Eu3S4", "space_group": "I-43d", "property": "relaxed structure and ground state", "method": {"name": "PBE", "program": "VASP 6.6.1", "in_general": "The crystal is relaxed with density functional theory in VASP, a plane-wave PAW code, using PBE, a GGA functional, with spin. DFT starts from a learned potential's guess (PET-MAD or PET-OMat) where that lies near the starting structure, and from the starting structure too where the guess goes far. A few collinear magnetic orders are tried wherever a moment survives, and the relaxation keeps the starting symmetry unless such an order lowers it. All this is at 0 K, for perfectly ordered crystals, without zero-point energy, spin–orbit coupling, a Hubbard U or long-range dispersion forces. VASP gives the energies, forces and stresses, and our own optimiser moves the atoms and the cell, with the stress corrected for the finite cutoff.", "caveats": ["The ground state's runs didn't search the filling of the open d or f shell, so a state of lower energy, perhaps with a gap, may have been missed."]}, "caution": "Some of these results are doubtful; see the notes after them.", "structure": {"cell": {"a": 8.572}, "sites": [["Eu", "12a", 0.375, 0, 0.25], ["S", "16c", 0.0723, 0.0723, 0.0723]], "relaxed_in": "PBE", "starting_structure": "a measured one from the Crystallography Open Database", "before_relaxation": {"space_group": "I-43d", "cell": {"a": 8.527}, "sites": [["Eu", "12a", 0.375, 0, 0.25], ["S", "16c", 0.0721, 0.0721, 0.0721]]}}, "values": {"volume_Å3_per_atom": 22.49, "density_g_per_cm3": 6.16, "formation_energy_eV_per_atom": -1.955, "band_gap_eV": 0.0, "magnetic_order": "ferromagnetic", "net_spin_moment_μB_per_formula_unit": 19.0, "largest_atomic_spin_moment_μB": 6.43}, "measured": ["Measured at an unlisted temperature: a = 8.527 Å (Palazzi and Jaulmes, Materials Research Bulletin 13, 1153, 1978; COD 1525042). The relaxed volume is 1.6% larger. In the measured cell, the relaxed fractional coordinates put every atom within 0.01 Å of its measured place."], "notes_on_the_results": {"notes": ["Relaxed Eu₃S₄: space group I-43d, 14 atoms in the primitive cell, 22.49 Å³ per atom, 6.16 g/cm³", "Neighbours: Eu has 8 S (4 at 2.87 and 4 at 3.07 Å). S has 6 Eu (3 at 2.87 and 3 at 3.07 Å).", "Formation energy: −1.955 eV per atom, from bcc Eu (space group Im-3m, antiferromagnetic in PBE) and orthorhombic S₈ (space group Fddd).", "Magnetism: ferromagnetic, with a net moment of 19.00 μB per formula unit (μ₀M = 1.406 T). The pairs that S bridges at over 140° are Eu–S–Eu at 5.87 Å (162°). The moments within atomic spheres, whose radii are about 0.4 of each atom's shortest bond and so grow with it, are Eu 6.43, S −0.17 μB.", "This is the lowest state found from 13 collinear starts. On the structure relaxed from parallel spins, rougher runs with fewer k-points give the states these energies in meV per Eu, by the share of Eu–Eu pairs that are opposed: parallel, 0; half at 4.01 Å, half at 4.79 Å and half at 5.87 Å, +54; half at 4.01 Å, all at 4.79 Å and half at 5.87 Å, +54; 2/3 at 4.01 Å, none at 4.79 Å and 2/3 at 5.87 Å, +55. With each relaxed and with the full k-points, the best other state lies 54 meV per Eu higher. The list leaves out further states, from +58 up.", "Band gap (PBE): none, as the valence and conduction bands overlap, by at least 0.11 eV. The density of states at the Fermi level, averaged over about 0.1 eV, is 1.53 per eV per atom. Its spin polarisation is 100%, in favour of the majority spin. It is a half-metal: the minority spin has a gap of 2.84 eV, with the Fermi level 0.51 eV above the gap's lower edge. But PBE puts europium's filled 4f states too high, which often closes a gap, and makes what is said of the two spins unreliable. The electrons here nearly fill whole bands, so the real crystal may well be a semiconductor."], "on_the_method": {"caveats": ["The density of states at the Fermi level, averaged over about 0.1 eV, is 1.53 per eV per atom. Its spin polarisation is 100%, in favour of the majority spin. It is a half-metal: the minority spin has a gap of 2.84 eV, with the Fermi level 0.51 eV above the gap's lower edge. But PBE puts europium's filled 4f states too high, which often closes a gap, and makes what is said of the two spins unreliable."]}}, "run_times": {"this_calculation": ["VASP, PBE single point, 17 runs (14 atoms, spin-polarised): from 44 s (3×3×3 k-mesh, light settings) to 8.8 min (6×6×6 k-mesh) on 16 vCPUs, summing to 49 min.", "VASP, PBE single point, 2 runs (28 atoms, spin-polarised, light settings): 2.5 h (54 k-points) and 5.2 h (64 k-points) on 32 vCPUs (AMD EPYC).", "The learned potential PET-OMat, finite-difference Hessian to precondition DFT's relaxation, 2 runs (14 atoms): 10 s each on 4 vCPUs (AMD EPYC).", "VASP, PBE relaxation, 2 runs (14 atoms, spin-polarised): 3.6 min (4×4×4 k-mesh, 3 steps) and 11 min (6×6×6 k-mesh, 2 steps) on 16 vCPUs.", "VASP, PBE single point with band energies (14 atoms, 6×6×6 k-mesh, bands at 41 k-points, spin-polarised): 8.8 min on 16 vCPUs (AMD EPYC).", "Together these used 263 vCPU-hours."]}}